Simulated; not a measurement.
{"formula": "NdRhIn", "space_group": "P-62m", "property": "plasma frequency and Fermi velocity", "method": {"name": "r²SCAN", "program": "Our DFT code and BoltzTraP2 26.3.1", "known_error": "In our tests on 28 metals, its plasma frequencies missed the measured ones by 13% in the median and were mostly too high, most of all in the magnets Fe and FeSn, at 1.7 and 2.6 times the measured."}, "notes": ["BoltzTraP2 interpolated the bands from 561 irreducible k-points. The sums over the Fermi surface are at 300 K, without spin–orbit coupling. The plasma frequency is Drude's, unscreened. All electrons are taken to have one mean free path λ, which isn't calculated. Correlations that make electrons heavier are left out.", "The remaining notes are on the crystal's structure and ground state.", "A real form can lie above another if it is made at high pressure or temperature. DFT can also misrank two forms, as r²SCAN puts rutile above anatase, and hcp Co above bcc.", "Nd is calculated as trivalent, with its 4f electrons held in the core, so their moment and levels are left out. Its PAW file is pslibrary's, regenerated with an added f projector that was set by agreement with VASP."], "caution": "The crystal's structure or ground state is in some doubt; see the notes after the results.", "structure": {"cell": {"a": 7.597, "c": 4.031}, "sites": [["Nd", "3f", 0.4109, 0, 0], ["Rh", "1a", 0, 0, 0], ["Rh", "2d", "1/3", "2/3", 0.5], ["In", "3g", 0.7501, 0, 0.5]], "relaxed_in": "r²SCAN", "starting_structure": "a calculated one from the Materials Project"}, "values": {"plasma_frequency_eV": 3.35, "rms_fermi_velocity_1e5_m_per_s": 3.71, "resistivity_times_mean_free_path_1e-16_ohm_m2": 17.6, "lowest_plasma_frequency_eV": 2.82, "highest_plasma_frequency_eV": 4.22, "resistivity_times_mean_free_path_along_best_axis_1e-16_ohm_m2": 11.3, "resistivity_times_mean_free_path_along_worst_axis_1e-16_ohm_m2": 24.5}, "ground_state": {"method": "r²SCAN", "program": "our DFT code", "energy_above_hull_meV_per_atom": 6, "magnetic_order_without_4f_moments": "none"}, "notes_on_the_results": {"notes": ["The plasma frequency is 2.82 eV in the ab plane and 4.22 along c, with a root mean square of 3.35. On their own k-mesh, these sums have 0.70 states per eV and atom at the Fermi level.", "The resistivity times λ is 24.5 × 10⁻¹⁶ Ω m² in the ab plane and 11.3 along c, with a harmonic mean of 17.6.", "The remaining notes are on the crystal's structure and ground state.", "The crystal lies 6 meV per atom above another structure of this formula, one built by analogy with a form of LuRhIn, in space group Pnma."]}, "run_times": {"this_property": ["Our DFT code, r²SCAN single point with band energies (9 atoms, 270 k-points, bands at 49 k-points): 23 s on 4 vCPUs (AMD EPYC).", "Our DFT code, r²SCAN single point with band energies, 6 runs (9 atoms, 270 k-points): from 12 s (bands at 108 k-points) to 28 s (bands at 561 k-points) on 16 vCPUs (AMD EPYC), summing to 2.0 min.", "BoltzTraP2, band interpolation and Boltzmann transport, 4 runs (9 atoms, 7 bands): from 4 s (108 irreducible k-points) to 9 s (561 irreducible k-points) on 4 vCPUs (AMD EPYC), summing to 25 s.", "Together these used 35 vCPU-minutes."]}}